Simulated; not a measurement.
{"formula": "CaPt5As2", "space_group": "Immm", "property": "optical response and colour of a metal", "method": {"name": "r²SCAN", "program": "dft", "known_error": "In our tests on 21 metals, its reflectance near 633 nm missed the measured one by 4 percentage points in the median, but by 19 to 28 in copper, TiN and AuAl₂, and in an earlier test by 38 in VN."}, "notes": ["The spectrum is that of independent particles, without local fields or spin–orbit coupling. The free electrons' damping isn't calculated, but taken as 0.1 eV. The transitions between bands are smeared by 0.1 eV, and their lifetimes, which would smooth peaks and dips, are left out.", "A reflectance is a flat surface's at normal incidence, and the colour is that of its mirror reflection in daylight. They and ε are means over polarisations. The film is free-standing and has that mean ε, and the sunlight is AM1.5G. The sphere is far smaller than the wavelength, and a value for a range is a mean over photon energy.", "The lowest plasmon is taken as the first energy at which ε₁ rises through zero with an ε₂ under 2, or under 5 if that zero is sharp. The strongest peak of energy loss can lie far higher. Over 8 eV ε₁ often grazes zero, so the plasmon can be many eV wide, and another zero could have counted. Its energy hasn't been tested against measurement."], "structure": {"cell": {"a": 4.047, "b": 7.164, "c": 9.723}, "sites": [["Ca", "2a", 0, 0, 0], ["Pt", "2d", 0.5, 0, 0.5], ["Pt", "8l", 0, 0.2018, 0.3573], ["As", "4j", 0.5, 0, 0.2479]], "relaxed_in": "r²SCAN", "starting_structure": "a calculated one from the Alexandria database"}, "values": {"unscreened_plasma_energy_of_free_electrons_eV": 2.78, "least_unscreened_plasma_energy_over_polarisations_eV": 2.52, "polarisation_of_plasmon_and_onset": "along c", "lowest_plasmon_eV": 14.77, "interband_onset_eV": null, "reflectance_percent": {"450 nm": 45, "550 nm": 51, "633 nm": 52, "650 nm": 52}, "permittivity_at_633_nm": {"ε1": 1.8, "ε2": 19}, "interband_ε2": {"0.5 eV": 69, "0.75 eV": 45, "1 eV": 29, "1.25 eV": 24, "1.5 eV": 21, "2 eV": 19, "3 eV": 11, "5 eV": 7.1}, "colour_CIELAB": {"L*": 76, "a*": -1, "b*": 6, "C*": 6}, "sunlight_absorbed_by_an_opaque_piece_percent": 46, "daylight_through_a_10_nm_film_percent": 26, "width_of_hyperbolic_range_eV": 0.0, "absorption_of_a_small_sphere_in_water_um2_per_um3": {"400 to 700 nm": 17, "700 to 1350 nm": 6.0}, "mean_interband_ε2_from_800_to_2500_nm": 35}, "ground_state": {"method": "r²SCAN", "program": "dft", "energy_above_hull_meV_per_atom": 116, "magnetic_order": "none"}, "notes_on_the_results": {"notes": ["The free electrons' plasma energy is 2.78 eV (2.6 along a, 2.5 along b and 3.2 along c). The plasmon is given for light polarised along c, where the crystal conducts best. That polarisation's ε₁ first rises through zero at 3.34 eV, but with an ε₂ of 8.4 that is too damped to count as a plasmon. The lowest zero that is sharp, or has little loss, is the plasmon at 14.77 eV.", "For light polarised along c, the ε₂ of the transitions between bands is already over 1 at 0.3 eV, the lowest energy that is looked at, so no onset is given. A clear window, in which it stays under 1 just above the plasmon, is looked for only where the plasmon lies under 5 eV.", "At 633 nm, by axis, ε is 3.2 + 15i along a, 6.7 + 24i along b and −4.5 + 17i along c. Depending on the polarisation, it reflects 46% along a, 53% along b and 57% along c, a contrast of 11 points.", "The absorption of a small sphere of it in water has no strong, clear peak between 0.5 and 5 eV, but rises to 54 μm² per μm³ by 5 eV. The sphere's plasmon needs ε₁ near −3.5 and a small ε₂.", "From 0.73 eV to 3.33 eV, ε₁ is negative for one polarisation and positive for another, and that is the widest of several such stretches. But to count as hyperbolic it has to be larger in size than ε₂ in both, and no such range is 0.05 eV wide. Within that stretch it comes nearest at 1.96 eV, where ε is 3.2 + 15i along a, 6.7 + 24i along b and −4.5 + 17i along c.", "The remaining notes are on the crystal's structure and ground state.", "Spin–orbit coupling takes the ground state's density of states at the Fermi level from 0.54 to 0.41 per eV per atom."]}, "run_times": {"this_property": ["r²SCAN single point with independent-particle optics (8 atoms, 432 k-points, 216-point k-mesh for the optics, 138 bands, k·p interpolation between the k-points): 2.4 min on 4 vCPUs (Intel Xeon)."]}}